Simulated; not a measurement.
{"formula": "Li6O(AsO4)Br", "space_group": "F-43m", "property": "band gap", "method": {"name": "HSE06, without phonons or spin–orbit coupling, but for the values that name the coupling", "program": "dft", "known_error": "In our tests on crystals other than halides to which it gave 4 to 6 eV, HSE06 missed 14 measured band gaps by 0.4 eV on average, nearly always too narrow, and 28 edges of absorption by as much, either way."}, "structure": {"cell": {"a": 8.43}, "sites": [["Li", "24f", 0.2334, 0, 0], ["As", "4c", 0.25, 0.25, 0.25], ["O", "4a", 0, 0, 0], ["O", "16e", 0.3657, 0.3657, 0.3657], ["Br", "4d", 0.75, 0.75, 0.75]], "relaxed_in": "r²SCAN", "starting_structure": "a calculated one, made by putting other elements into a structure from the Materials Project or the Crystallography Open Database and relaxing it with the learned potential PET-OMat"}, "values": {"band_gap_eV": 5.64, "gap_type": "indirect, but nearly direct", "valence_top_at": "W", "conduction_bottom_at": "Γ", "least_direct_gap_eV": 5.65, "least_direct_gap_at": "Γ", "band_gap_with_spin_orbit_eV": 5.59}, "ground_state": {"method": "r²SCAN", "program": "dft", "energy_above_hull_meV_per_atom": 10, "band_gap_eV": 4.6, "magnetic_order": "none"}, "notes_on_the_results": {"notes": ["The gap with spin–orbit coupling is HSE06's, less the 0.05 eV that the coupling takes from the gap in r²SCAN on this structure."]}, "run_times": {"this_property": ["HSE06 single point with band energies (13 atoms, 4×4×4 k-mesh, bands at 1 k-point): 9 s on 16 vCPUs (AMD EPYC).", "r²SCAN+SOC single point with band energies (13 atoms, 4×4×4 k-mesh, with a search for the band edges over many further k-points): 13 s on 16 vCPUs (Intel Xeon).", "Together these used 5.9 vCPU-minutes.", "Of these, the runs added for a study of the band edges with spin–orbit coupling (methods run: r²SCAN+SOC) used 3.5 vCPU-minutes.", "A calculation may also rest on runs that weren't added for it."]}}